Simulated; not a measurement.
{"formula": "SrAcAlS4", "space_group": "P2_1/m", "property": "band gap", "method": {"name": "HSE06, without phonons or spin–orbit coupling, but for the values that name the coupling", "program": "dft", "known_error": "In our tests on 150 semiconductors to which it gave 1 to 4 eV, HSE06 missed the measured gap by 0.3 eV on average, and was up to about 1 eV too narrow in ionic ones."}, "notes": ["The change that spin–orbit coupling makes to the gap is from HSE06 made self-consistent with it.", "Coordinates of k are in the reciprocal axes of the conventional cell."], "structure": {"cell": {"a": 6.717, "b": 6.659, "c": 8.267, "beta": 107.85}, "sites": [["Sr", "2e", 0.23, 0.25, 0.4316], ["Al", "2e", 0.7257, 0.25, 0.7961], ["Ac", "2e", 0.2783, 0.25, 0.9468], ["S", "2e", 0.9023, 0.25, 0.0762], ["S", "2e", 0.9259, 0.25, 0.6268], ["S", "4f", 0.4993, 0.005, 0.2578]], "relaxed_in": "r²SCAN+rVV10", "starting_structure": "a calculated one from the Alexandria database"}, "values": {"band_gap_eV": 2.87, "gap_type": "indirect", "valence_top_at": "Γ", "conduction_bottom_at": "zone-boundary point k = (0.5, 0, 0)", "least_direct_gap_eV": 3.1, "least_direct_gap_at": "zone-boundary point k = (0.5, 0, 0)", "band_gap_with_spin_orbit_eV": 2.86, "least_direct_gap_with_spin_orbit_eV": 3.1}, "ground_state": {"method": "r²SCAN+rVV10", "program": "dft", "energy_above_hull_meV_per_atom": 30, "band_gap_eV": 2.35, "band_gap_with_spin_orbit_eV": 2.35, "magnetic_order": "none"}, "run_times": {"this_property": ["HSE06 single point with band energies, 2 runs (14 atoms): 20 s (12 k-points, bands at 1 k-point) and 28 s (24 k-points, bands at 3 k-points) on 16 vCPUs (Intel Xeon).", "HSE06+SOC single point with band energies (14 atoms, 12 k-points, bands at 1 k-point): 3.2 min on 32 vCPUs (AMD EPYC).", "Together these used 1.9 vCPU-hours."]}}